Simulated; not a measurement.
{"formula": "SrVSi2O7", "space_group": "Cmcm", "property": "relaxed structure and formation energy", "method": {"name": "r²SCAN+U (U = 1 eV on V)", "program": "dft", "known_error": "On oxides and halides with a U in our tests, it missed measured formation enthalpies by 0.03 eV per atom and volumes by 1% on average. Its competing phases and elements may have used one too. Put on one zero, their energies agreed within 0.13 meV per atom in nine of ten, but about one magnetic run in fifty ended in another state."}, "notes": ["A learned potential took the relaxation's first steps, and DFT finished it. No distortion of lower symmetry was looked for, except any that an order of spins or orbitals brings, so the crystal may be unstable against one.", "The hull is built from a list of measured and predicted phases of these elements, in the same method. Most of those were relaxed by a learned potential and then loosely by DFT, which in a few left the potential's cell as it was.", "The energies of the metals with a U, and of O₂, F₂ and Cl₂, each have a shift that is fitted to measured formation enthalpies.", "A label such as O1 counts that element's sites, in the structure's order.", "The formation energy is relative to fcc Sr (ferromagnetic in r²SCAN, unlike the real metal; the moments lower that metal by about 8 meV per Sr atom), V's fitted energy, diamond Si and O₂'s fitted energy.", "Its gap is called direct or indirect in the zone of the magnetic cell, which is twice as large as the crystal's primitive cell and folds its bands.", "In our tests on six oxides and oxyhalides of Ti or V with one d electron, the gap in r²SCAN with a U was 0.1 to 0.7 eV too narrow in three, but about 0.8 too wide in the three whose measured gaps are only 0.1 to 0.2 eV.", "r²SCAN+U can choose the wrong magnetic order, or give one to a crystal that really has none.", "A U can give moments to a compound with one d electron that really has none, as it does the metal SrVO₃, and VO₂, whose ions really pair."], "caution": "Some of these results are doubtful; see the notes after them.", "structure": {"cell": {"a": 5.311, "b": 14.596, "c": 7.034}, "sites": [["Sr", "4c", 0, 0.2957, 0.25], ["V", "4c", 0, 0.6076, 0.25], ["Si", "8f", 0, 0.1086, 0.5237], ["O", "4a", 0, 0, 0], ["O", "4c", 0, 0.4976, 0.25], ["O", "4c", 0, 0.8617, 0.25], ["O", "16h", 0.2523, 0.1537, 0.062]], "relaxed_in": "r²SCAN+U (U = 1 eV on V)", "before_relaxation": {"source": "a measured one from the Crystallography Open Database", "space_group": "Cmcm", "cell": {"a": 5.33, "b": 14.64, "c": 7.06}, "sites": [["Sr", "4c", 0, 0.2942, 0.25], ["V", "4c", 0, 0.6069, 0.25], ["Si", "8f", 0, 0.1073, 0.5223], ["O", "4a", 0, 0, 0], ["O", "4c", 0, 0.5003, 0.25], ["O", "4c", 0, 0.8634, 0.25], ["O", "16h", 0.2472, 0.1511, 0.0587]]}}, "values": {"formation_energy_eV_per_atom": -3.078, "energy_above_hull_meV_per_atom": 0, "band_gap_eV": 2.79, "gap_is_direct": false, "least_direct_gap_eV": 2.83, "density_g_per_cm3": 3.74, "volume_Å3_per_atom": 12.39, "magnetic_order": "antiferromagnetic", "kind_of_order_is_decided_in_this_method": true, "net_moment_μB_per_formula_unit": 0.0, "dimensions_of_bonding": 3, "is_polar": false, "nearest_neighbours_Å": {"Si–O": 1.59, "V–O": 1.61, "Sr–O": 2.66}, "neighbours": {"Sr": "11 O at 2.66 to 2.95 Å", "V": "5 O (1 at 1.61 and 4 at 1.98 Å) [VO₅ square pyramid]", "Si": "4 O (1 at 1.59, 2 at 1.61 and 1 at 1.65 Å) [SiO₄ tetrahedron, angles 105 to 113°]", "O1": "2 Si at 1.59 Å (180° apart)", "O2": "1 V at 1.61 Å and 1 Sr at 2.95 Å", "O3": "2 Si at 1.65 Å (150° apart) and 2 Sr at 2.82 Å", "O4": "1 Si at 1.61 Å, 1 V at 1.98 Å (Si–O–V 132°) and 2 Sr at 2.66 and 2.80 Å"}, "shortest_distances_of_other_pairs_Å": {"Si–Si": 3.18, "V–Si": 3.28, "Sr–Si": 3.34, "Sr–V": 3.79}, "lowest_mixture_of_other_formulas": [{"formula": "SiO2", "space_group": "P3_221", "share_of_atoms": 0.341, "formation_energy_eV_per_atom": -3.12, "structure_is_from": "the Materials Project"}, {"formula": "Sr2V2O7", "space_group": "P-1", "share_of_atoms": 0.25, "formation_energy_eV_per_atom": -2.94, "structure_is_from": "the Materials Project"}, {"formula": "SrSiO3", "space_group": "C2/c", "share_of_atoms": 0.227, "formation_energy_eV_per_atom": -3.359, "structure_is_from": "the Materials Project"}, {"formula": "V2SiO5", "space_group": "Fddd", "share_of_atoms": 0.182, "formation_energy_eV_per_atom": -2.754, "structure_is_from": "Alexandria"}], "energy_above_that_mixture_meV_per_atom": -15}, "measured": ["Measured at an unlisted temperature: a = 5.330 Å, b = 14.640 Å and c = 7.060 Å (Mineralogical Journal, 1967; COD 9015125). The relaxed volume is 1.0% smaller. In the measured cell, the relaxed fractional coordinates put every atom within 0.06 Å of its measured place. One V atom's nearest O in the measured crystal lies at 1.56 Å, and in the relaxed one those two lie 1.61 Å apart. Either the calculation or the measurement may be at fault, since published coordinates are often much less sure than the cell.", "Measured: density 3.8 g/cm³ (haradaite).", "Measured: volume 12.52 Å³/atom (diffraction)."], "notes_on_the_results": {"notes": ["Through its 11 O, Sr shares edges with 4 Sr, 4 V and 6 Si, and corners with 2 Sr and 1 V. Through its 5 O, V shares edges with 4 Sr, and corners with 1 Sr and 4 Si. Through its 4 O, Si shares edges with 3 Sr, and corners with 2 V and 2 Si (Si–O–Si 150 to 180°).", "No other structure of this formula was found to lie lower.", "The relaxed crystal is itself among the listed phases, one from the Materials Project, and the Materials Project or the COD lists a sample in its space group.", "Occupations of the d shells' natural orbitals, out of 1 for each spin, with U = 1 eV on V: V, majority 0.99, 0.36, 0.29 × 2, 0.23 and minority 0.30, 0.23 × 2, 0.22, 0.08.", "The electrons with a U may settle in several states, and this is the lowest that a search found in this cell."]}, "run_times": {"relaxation_and_ground_state": ["r²SCAN+U single point, 5 runs (22 atoms, 48 k-points): from 6 s (light settings) to 20 s (spin-polarised) on 4 vCPUs (AMD EPYC), summing to 65 s.", "r²SCAN+U single point, 10 runs (spin-polarised): from 7 s (44 atoms, 12 k-points, light settings) to 35 s (44 atoms, 72 k-points) on 16 vCPUs (AMD EPYC), summing to 2.4 min.", "r²SCAN+U search for the lowest filling of the orbitals, 2 runs (spin-polarised, light settings): 18 s (44 atoms, 6 k-points) and 20 s (22 atoms, 10 k-points) on 4 vCPUs (AMD EPYC).", "r²SCAN+U relaxation (22 atoms, 48 k-points, spin-polarised, 7 steps): 21 s on 16 vCPUs (AMD EPYC).", "r²SCAN+U single point with band energies, 2 runs (44 atoms, 72 k-points, spin-polarised): 46 s (bands at 47 k-points) and 59 s (bands at 55 k-points) on 16 vCPUs (AMD EPYC).", "Together these used 79 vCPU-minutes."]}}